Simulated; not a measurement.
{"formula": "Er2TeSe2", "space_group": "Immm", "property": "band gap", "method": {"name": "HSE06, without phonons or spin–orbit coupling, but for the values that name the coupling", "program": "our DFT code", "known_error": "In our tests on six semiconductors with 4f electrons in the core, HSE06's gap was narrower than the measured one, mostly an edge of absorption, by 0.35 eV on average and by up to 0.6."}, "notes": ["Real 4f levels can lie within the gap, and absorb light below it.", "Coordinates of k are in the reciprocal axes of the conventional cell.", "The remaining notes are on the crystal's structure and ground state.", "Er is calculated as trivalent, with its 4f electrons held in the core, so their moment and levels are left out. Its PAW file is pslibrary's, regenerated with an added f projector that was set by agreement with VASP.", "The ground state's values with spin–orbit coupling are our DFT code's without it, plus the changes that VASP finds in r²SCAN, since our DFT code can't add it with our PAW files that hold 4f electrons in the core."], "caution": "The crystal's structure or ground state is in some doubt; see the notes after the results.", "structure": {"cell": {"a": 4.165, "b": 5.567, "c": 13.125}, "sites": [["Er", "4i", 0, 0, 0.1665], ["Te", "2b", 0, 0.5, 0.5], ["Se", "4j", 0.5, 0, 0.3108]], "relaxed_in": "r²SCAN+rVV10", "starting_structure": "a calculated one, made by putting other elements into a structure from the Materials Project or the Crystallography Open Database and relaxing it with the learned potential PET-OMat"}, "values": {"band_gap_eV": 2.03, "gap_type": "indirect", "valence_top_at": "Γ", "conduction_bottom_at": "zone-boundary point k = (0, 0, 1)", "least_direct_gap_eV": 2.58, "least_direct_gap_at": "zone-boundary point k = (0, 0.5, 0.5)", "band_gap_with_spin_orbit_eV": 1.84, "least_direct_gap_with_spin_orbit_eV": 2.5}, "ground_state": {"method": "r²SCAN+rVV10", "program": "our DFT code", "energy_above_hull_meV_per_atom": 16, "band_gap_eV": 1.66, "band_gap_with_spin_orbit_eV": 1.48, "magnetic_order_without_4f_moments": "none"}, "notes_on_the_results": {"notes": ["The gap with spin–orbit coupling is HSE06's, less the 0.19 eV that the coupling takes from the gap in VASP's r²SCAN on this structure. That is only an estimate, and may be too wide, since VASP's band edges weren't searched for. The least direct gap with it is estimated in the same way. The coupling can't be added in our DFT code, since our PAW files with 4f electrons in the core are only scalar-relativistic.", "The remaining notes are on the crystal's structure and ground state.", "The ground state's band edges weren't searched for again with spin–orbit coupling, so its gap with that may be too wide."]}, "run_times": {"this_property": ["Our DFT code, HSE06 single point with band energies (5 atoms, 72 k-points, bands at 6 k-points): 63 s on 16 vCPUs (Intel Xeon)."]}}